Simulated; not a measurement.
{"formula": "Ag2O(SeO4)", "space_group": "Pnnm", "property": "Bader charges", "method": {"name": "r²SCAN, with Bader's analysis of the density", "program": "our DFT code", "known_error": "In our tests on over 100 crystals, our DFT code's and VASP's mean charges of an element differed by 0.01 e in the median, and by about 0.3 e at most, in perchlorates, where our DFT code's match a calculation with all the electrons."}, "notes": ["Sites are numbered by element in the order of the structure's list, and are given only where an element's atoms differ by 0.05 e or more.", "A Bader charge is not an oxidation state: in a salt it's usually smaller, and in an alloy it also counts how the atoms share the space.", "Our own script averages the atoms' charges, and gives any maximum of the density on a bond between two like atoms of a non-metal or metalloid to those atoms.", "The remaining notes are on the crystal's structure and ground state.", "r²SCAN can choose the wrong magnetic order, or give one to a crystal that really has none."], "caution": "The crystal's structure or ground state is in some doubt; see the notes after the results.", "values": {"mean_charges_e": {"Ag": 1.06, "Se": 2.93, "O": -1.01}, "charges_of_unlike_sites_e": {"Ag1": 1.11, "Ag2": 1.01, "O1": -0.77, "O2": -1.06, "O3": -1.08, "O4": -1.07}, "mean_basin_volumes_Å3": {"Ag": 17.7, "Se": 8.5, "O": 15.5}}, "structure": {"cell": {"a": 8.929, "b": 9.168, "c": 6.635}, "sites": [["Ag", "4e", 0, 0, 0.2466], ["Ag", "4g", 0.3398, 0.122, 0], ["Se", "4g", 0.2782, 0.7435, 0], ["O", "4g", 0.1179, 0.0632, 0], ["O", "4g", 0.3666, 0.5783, 0], ["O", "4g", 0.4105, 0.8704, 0], ["O", "8h", 0.1772, 0.7533, 0.2047]], "relaxed_in": "r²SCAN", "starting_structure": "a calculated one from the Alexandria database"}, "ground_state": {"method": "r²SCAN", "program": "our DFT code", "energy_above_hull_meV_per_atom": 95, "magnetic_order": "antiferromagnetic"}, "notes_on_the_results": {"notes": ["The basins leave out 10% of the cell, where the density is under 0.001 electrons per bohr³.", "The remaining notes are on the crystal's structure and ground state.", "In r²SCAN, a gap as narrow as this crystal's is often half the real one, or less."]}, "run_times": {"this_property": ["Our DFT code, r²SCAN single point with Bader charges (32 atoms, 72 k-points, spin-polarised): 2.6 min on 16 vCPUs (Intel Xeon)."]}}